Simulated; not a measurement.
{"property": "capture of carriers at a defect's level", "host": "4H-SiC", "formula": "SiC", "space_group": "P6_3mc", "defect": "As on a site of Si next to F on a site of C", "symbol": "As_Si–F_C", "level": "(+1/0)", "lies_on": "the hexagonal site of Si and the quasi-cubic site of C", "series": ["Capture at the levels of As_Si–F_C in 4H-SiC", "Capture at the (+1/0) level of As_Si in 4H-SiC, alone and with a neighbouring defect", "Capture at the (+1/0) level of F_C in 4H-SiC, alone and with a neighbouring defect"], "method": "Every value is calculated by DFT, and not measured, in our plane-wave PAW DFT code. Each is under its method's name: the screened hybrid HSE06; DD-r²SCAN, which is r²SCAN with a share of 1/ε∞ = 0.151 of unscreened exact exchange; the middle-range hybrid HISS; or plain r²SCAN, whose gap is too narrow. The cell has 160 sites, on r²SCAN's lattice, with a shifted 2×2×2 k-mesh and smooth cutoffs centred on 510 eV (HSE06 and HISS) and 570 eV (DD-r²SCAN and r²SCAN). Each charge's start came from a search of many sites, shapes and spins in r²SCAN and HSE06, on an earlier build. HSE06 relaxed those starts. To find two states that a downhill path joins, one charge's structure is then given the other charge and relaxed. Each method relaxed both states at those spins, and followed each along the line through the minima, with closed shells kept unpolarised. Lower electronic states were searched for at both minima's structures, and not at the other points. The points take a looser SCF tolerance than the default, which moved a test's energy by under 0.2 meV. Where the carrier leaves its orbital on the defect, the difference of the two curves is extended as a straight line. Levels have Kumagai and Oba's correction (Phys. Rev. B 89, 195205), and count from that method's own band edges. The ions beyond the cell are added, as a second vibration that a point charge displaces, to the relaxation energies, Huang–Rhys factors, light, barriers and cross-sections. Cross-sections follow Alkauskas, Yan and Van de Walle (Phys. Rev. B 90, 075202), on each method's anharmonic curves. All take HSE06's electron–phonon coupling with the bands within 26 meV of the edge, uncorrected for the cell's charge, and a point charge's Sommerfeld factor at HSE06's harmonic mean mass. That analysis is by our own code. There is no spin–orbit coupling, dispersion term, vibrational entropy or narrowing of the gap by vibrations.", "lab_check": {"result": "This kind missed most of the marks that were set before it was compared with measurements. Only its levels passed. The figures are HSE06's, mostly for Si, Ge and GaN, and no gate oxide or silicon nitride was checked.", "levels": "Passed in HSE06 and DD-r²SCAN, and missed in the other two. 55 of 57 were found, and missed by 0.13 eV on average (10% of the gap), and by up to 0.67. DD-r²SCAN's missed by 0.13, HISS's by 0.18 and r²SCAN's by 0.28. Differences within a host missed by 0.14 eV, which is 90% of their mean size, though those over 0.2 eV had the right sign in 93% of pairs. The only three in oxides (Ga₂O₃ and ZnO) were all about 0.4 eV too shallow (34 to 71% of their depth). HSE06's gaps of GaN and AlN are 8% too narrow, and the other hybrids' 5 to 16% too wide. Oxides' gaps may be further off.", "relaxation_energies": "Missed. 20 were too large by 0.17 eV on average (53% of the measured mean), as an offset and not a factor, and the other hybrids' were larger still. In GaN about 0.07 eV of that comes from how the measured ones are defined. Changes within a host were good to 28%, and those over 0.1 eV had the right sign in 96% of pairs. Ten phonon energies were 37% too low, largely as they leave out the ions beyond the cell.", "light": "Missed. All 16 energies were too low, by 0.45 eV on average (17%; DD-r²SCAN's missed by 12% and HISS's by 11%) and by up to 1.3 in ZnO, though changes over 0.2 eV within a host all had the right sign. Ten widths in GaN were within 11% on average, but their order was unreliable.", "cross_sections": "Missed badly. 30 of 44 got a value. The 16 that release under three times their relaxation energy were off by a median factor of 10, and by up to 10⁵. The other 14 were off by a median factor of about 6,000, and by up to 10¹⁰ or more, nearly all too low, as were all 7 at attractive centres.", "barriers": "Missed. The cross-sections' own had a value for only 11, which missed by 0.02 eV on average, or as much as their size. Of the 16 classical barriers on the curves, 8 were under 0.1 eV, and the rest were 0.12 to 2.3 eV. So a high barrier or a small cross-section here doesn't show that the real capture is slow."}, "known_error": "A random sample, of 69 levels of 25 defects, was repeated in HSE06 in a cell about twice as large, at one k-point. In gaps over 2 eV the levels moved by 0.3% of the gap on average, the relaxation energies by 1.5% of their mean and the barriers by 5% of theirs. In narrower gaps those were 1.3%, 7% and 27%, the last mostly in a few cases. Cross-sections typically moved under twofold, but at worst by over 10⁵ (in Ge). By the later, fuller set of those repeats, about one in nine distances between the minima, and one in seven Huang–Rhys factors, moved by 10% or more. Searching 26 crossings in all coordinates changed their barriers by about 20% of their mean, and lowered 5 by over 0.1 eV. In a small cell, VASP's HSE06 repeated 172 sums of the two relaxation energies to 0.3% of their mean in the wider gaps, and to 0.5% in the narrower. In one more it ended in another electronic state, and was 55% higher. A barrier that rests on an extended curve is rough. Searching 61 defects again, with three times the random moves, found a lower state at 7 of their 183 stable charges (4%).", "definitions": "Q is the mass-weighted distance along the straight line from the higher charge's minimum (x = 0) to the lower's (x = 1). A charge's relaxation energy is its energy at the other's structure above its own minimum. Its phonon energy is from the cell's curvature along Q about that minimum, and its Huang–Rhys factor counts the phonons in its relaxation. A barrier on the curves is the least classical energy at which the two states meet, with the carrier at its band's edge. Tunnelling or a crossing off the line can make a real activation energy far lower, and a repulsive centre's field adds to it. Marcus's is (released − λ)²/4λ, for the mean relaxation energy λ, where the two are within twofold. A capture is inverted if it releases more than the final charge's relaxation energy. Light's energies are vertical ones, between the level and that band's edge. They're given where they lie in the gap and both charges keep the carrier on the defect, and don't show that it glows. A width is at half height, for a Gaussian. It takes one vibration along the line for all those in the cell, and so is narrower than they would give wherever soft and stiff ones both take part. A cross-section is for direct capture by many phonons alone, into one final structure, and is the coefficient over √(3kT/m), with the density-of-states mass. It leaves out capture through excited or hydrogen-like states, other vibrations, Auger capture and light, so a real one can be far larger. The carrier is taken to be in its band, though many oxides trap holes by themselves. A host's atom between the sites, with an empty site beside it, has sometimes just swung aside by about 1 Å, with its bonds whole. A small v is a vacancy.", "notes_with_values_in_HSE06_unless_they_name_another_method": ["Some of these results are doubtful; see the notes after them."], "band_gap_eV": {"HSE06": 3.14, "DD-r²SCAN": 3.5, "HISS": 3.68, "r²SCAN": 2.61}, "level_above_valence_band_eV": {"HSE06": 2.45, "DD-r²SCAN": 2.68, "HISS": 2.89, "r²SCAN": 2.11}, "distance_between_the_minima_u½Å": {"HSE06": 3.9, "DD-r²SCAN": 3.78, "HISS": 3.87, "r²SCAN": 3.76}, "longest_move_of_an_atom_Å": {"HSE06": 0.42, "DD-r²SCAN": 0.41, "HISS": 0.42, "r²SCAN": 0.41}, "part_of_each_relaxation_energy_from_ions_beyond_the_cell_eV": 0.09, "states": [{"charge": 1, "net_spin_μB": 1, "structure_in_HSE06": "One As lies on a 4-fold site of Si, with 3 C at 1.95 to 1.99 Å. One F lies 0.89 Å from a 4-fold site of C, with 2 Si at 1.77 Å. Those two atoms are 2.58 Å apart.", "relaxation_energy_eV": {"HSE06": 1.12, "DD-r²SCAN": 1.18, "HISS": 1.31, "r²SCAN": 1.07}, "phonon_energy_meV": {"HSE06": 31, "DD-r²SCAN": 33, "HISS": 33, "r²SCAN": 32}, "Huang_Rhys_factor": {"HSE06": 34.0, "DD-r²SCAN": 34.0, "HISS": 37.0, "r²SCAN": 32.0}}, {"charge": 0, "net_spin_μB": 0, "structure_in_HSE06": "One As lies on a 4-fold site of Si, with 3 C at 1.96 to 1.98 Å. One F lies 0.98 Å from a 4-fold site of C, with 2 Si at 1.62 to 1.92 Å. Those two atoms are 2.56 Å apart.", "relaxation_energy_eV": {"HSE06": 0.52, "DD-r²SCAN": 0.54, "HISS": 0.6, "r²SCAN": 0.43}, "phonon_energy_meV": {"HSE06": 33, "DD-r²SCAN": 33, "HISS": 34, "r²SCAN": 31}, "Huang_Rhys_factor": {"HSE06": 14.0, "DD-r²SCAN": 15.0, "HISS": 15.0, "r²SCAN": 12.0}}], "electron_capture": {"reaction": "As_Si–F_C(+1) + e⁻ → As_Si–F_C(0)", "centre": "attractive", "energy_released_eV": {"HSE06": 0.69, "DD-r²SCAN": 0.83, "HISS": 0.79, "r²SCAN": 0.5}, "barrier_rests_on_an_extended_curve_in": "r²SCAN", "barrier_on_the_curves_eV": {"HSE06": 0.07, "DD-r²SCAN": "not found, as the level stops moving", "HISS": 0.09, "r²SCAN": 0.01}, "emitted_light_eV": {"HSE06": 0.17, "DD-r²SCAN": 0.28, "HISS": 0.19, "r²SCAN": 0.07}, "absorbed_light_that_frees_the_carrier_eV": {"HSE06": 1.81, "DD-r²SCAN": 2.0, "HISS": 2.1, "r²SCAN": 1.57}, "doubts_on_the_cross_section": "A value over 1.2e-13 cm² passes what s-wave scattering allows at 300 K, so it only shows that the capture is very fast.", "direct_multiphonon_cross_section_at_300_K_cm²": {"HSE06": 4.5e-13, "HISS": 2.8e-13, "r²SCAN": 7.4e-13}, "its_range_among_the_hybrids_in_decades": 0.2, "in_HSE06": {"coupling_eV_per_u½Å": 0.054, "coupling_taken_at": "As_Si–F_C(0)", "Sommerfeld_factor_at_300_K": 9.5, "coefficient_at_300_K_cm³_per_s": 8.8e-06, "cross_section_cm²": {"150 K": 8.6e-13, "450 K": 3.1e-13}, "its_activation_energy_near_300_K_eV": -0.02}}, "hole_capture": {"reaction": "As_Si–F_C(0) + h⁺ → As_Si–F_C(+1)", "centre": "neutral", "energy_released_eV": {"HSE06": 2.45, "DD-r²SCAN": 2.68, "HISS": 2.89, "r²SCAN": 2.11}, "barrier_rests_on_an_extended_curve_in": "HSE06, DD-r²SCAN and HISS", "emitted_light_eV": {"HSE06": 1.34, "DD-r²SCAN": 1.5, "HISS": 1.58, "r²SCAN": 1.04}, "its_width_at_0_K_eV": {"HSE06": 0.4, "DD-r²SCAN": 0.42, "HISS": 0.43, "r²SCAN": 0.4}, "absorbed_light_that_frees_the_carrier_eV": {"HSE06": 2.97, "DD-r²SCAN": 3.22, "HISS": 3.49, "r²SCAN": 2.54}, "direct_multiphonon_cross_section_at_300_K_cm²": {"HSE06": 2.4e-21, "DD-r²SCAN": 1.4e-22, "HISS": 4.4e-23, "r²SCAN": 4.8e-19}, "its_range_among_the_hybrids_in_decades": 1.7, "in_HSE06": {"coupling_eV_per_u½Å": 0.02, "coupling_taken_at": "As_Si–F_C(+1)", "Sommerfeld_factor_at_300_K": 1.0, "coefficient_at_300_K_cm³_per_s": 2.2e-14, "cross_section_cm²": {"150 K": 9.9e-22, "450 K": 7e-21}, "its_activation_energy_near_300_K_eV": 0.05}}, "agreement_between_methods": {"the_level_lies": {"in the gap's upper half": "HSE06, DD-r²SCAN, HISS and r²SCAN"}, "the_lower_barrier_on_the_curves_is": {"the electron's": "HSE06, HISS and r²SCAN"}, "the_electron's_capture_is": {"inverted": "HSE06, DD-r²SCAN, HISS and r²SCAN"}, "the_hole's_capture_is": {"inverted": "HSE06, DD-r²SCAN, HISS and r²SCAN"}, "range_of_λ_among_the_hybrids_as_percent_of_its_mean": 16}, "atoms_in_HSE06": {"orbital_that_takes_the_carrier": "By Löwdin's projections at x = 0.5 and one k-point, which can make like atoms differ, it has 36% on Si3 (mostly p), 11% on As1 (mostly p) and 11% on Si1 (mostly p), and 8% on the half of the atoms that is furthest from the defect.", "bonds_and_near_distances_that_change_most_Å_from_+1_to_0": ["C4–Si1 1.832 → 2.028", "Si3–C6 1.863 → 2.019", "Si1–F1 1.766 → 1.920", "Si2–F1 1.768 → 1.622", "Si5–C6 1.875 → 1.934", "Si4–C7 1.866 → 1.918"], "columns": "atom | place at x = 0, in Å from the defect's middle | move to x = 1, in Å | moments at x = 0 and 1, in μB | Bader charges likewise", "nearest_atoms": ["As1 | 0.82 0.80 0.59 | 0.02 0.00 0.04 | 0.08 0.00 | 0.87 0.86", "F1 | -0.82 -0.80 -0.59 | 0.17 0.17 -0.29 | 0.05 0.00 | -1.00 -0.99", "Si1 | -0.69 -2.12 0.58 | -0.17 0.37 0.09 | 0.02 0.00 | 2.92 2.37", "Si2 | -0.68 -0.18 -2.24 | 0.02 0.01 -0.19 | 0.02 0.00 | 2.94 2.99", "C1 | 0.90 2.65 -0.06 | 0.01 -0.01 -0.01 | 0.00 0.00 | -2.43 -2.44", "C2 | 0.90 0.82 2.55 | 0.01 0.00 0.04 | 0.00 0.00 | -2.43 -2.44", "C3 | 2.47 -0.11 -0.06 | 0.00 0.01 -0.01 | 0.04 0.00 | -2.43 -2.43", "Si3 | 3.82 -9.77 0.66 | 0.12 -0.33 0.06 | 0.39 0.00 | 2.22 1.96", "C4 | 0.89 -2.79 -0.07 | -0.09 0.11 0.03 | 0.00 0.00 | -2.87 -2.76", "C5 | 2.40 -10.77 -0.06 | -0.04 -0.02 -0.01 | 0.04 0.00 | -2.86 -2.87", "C6 | 3.94 -8.05 -0.06 | 0.06 -0.17 0.02 | 0.04 0.00 | -2.88 -2.76", "Si4 | 0.88 -4.57 0.57 | -0.03 0.07 0.00 | 0.00 0.00 | 2.86 2.82", "Si5 | 2.40 -7.19 0.58 | 0.04 -0.06 -0.01 | 0.03 0.00 | 2.86 2.82", "C7 | 2.41 -5.43 -0.06 | -0.01 -0.02 0.01 | 0.01 0.00 | -2.87 -2.83"], "about_those_places": "The cell is periodic, and some of these atoms lie nearer to each other, or to the defect's middle, by their images in the next cell than by these places."}, "curves_in_HSE06": {"columns": "x | Q in u½Å | the cell's energy in eV above its own minimum, of As_Si–F_C(+1) | of As_Si–F_C(0). Brackets mark a point that the curve leaves out, as one charge's electrons are changing their state there or before it, and a dash one that wasn't obtained.", "points": ["-1.03 | -4.00 | 2.610 | (3.007)", "-0.77 | -3.02 | 1.413 | (1.855)", "-0.53 | -2.06 | 0.618 | (1.093)", "-0.33 | -1.27 | 0.220 | 0.705", "0.00 | 0.00 | 0.000 | 0.430", "0.25 | 0.97 | 0.092 | 0.357", "0.50 | 1.95 | 0.300 | 0.249", "0.75 | 2.92 | 0.595 | 0.090", "1.00 | 3.90 | 1.028 | 0.000", "1.34 | 5.22 | 1.944 | 0.305", "1.46 | 5.70 | 2.419 | 0.622", "1.65 | 6.45 | (3.426) | 1.442", "1.83 | 7.13 | (4.760) | 2.659"]}, "host_crystal": {"primitive_cell_Å": ["3.0779 0.0000 0.0000", "-1.5390 2.6655 0.0000", "0.0000 0.0000 10.0772"], "supercell_matrix": [[0, 4, 0], [2, -1, -1], [-5, -2, 0]], "nearest_image_Å": 12.3, "means_over_directions_in_r²SCAN": {"optical_permittivity": 6.64, "static_permittivity": 10.0, "mean_longitudinal_optical_phonon_meV": 121}, "masses_of_one_band_and_valley_in_HSE06": {"electron": {"density_of_states": 0.35, "harmonic_mean": 0.34}, "hole": {"density_of_states": 1.6, "harmonic_mean": 0.68}}}, "notes_on_the_results": {"notes_with_values_in_HSE06_unless_they_name_another_method": ["In DD-r²SCAN the level stops moving along the line before it reaches the conduction band. An excited state, which an extended curve may follow, or other motions could still take it there, so this doesn't show that electrons are captured slowly.", "In HISS the carrier moves to other atoms on the way to the valence band, and the curves follow it. Its first orbital might give a lower barrier."]}, "run_times": ["HSE06 relaxation and search for lower electronic states in our DFT code, 3 runs (160 atoms): 30 to 36 s each on one H100.", "HSE06 in our DFT code: both charges' relaxations, the points of both curves, and the searches for lower electronic states (160 atoms): 274 s on one H100.", "HSE06 relaxation of the perfect supercell, and band edges in the primitive cell, in our DFT code (160 atoms): 17 s on one H200.", "HSE06 electron–phonon couplings with the band edges in our DFT code (160 atoms): 139 s on one H100.", "DD-r²SCAN in our DFT code: both charges' relaxations, the points of both curves, and the searches for lower electronic states (160 atoms): 369 s on one H100.", "DD-r²SCAN relaxation of the perfect supercell, and band edges in the primitive cell, in our DFT code (160 atoms): 17 s on one H200.", "HISS in our DFT code: both charges' relaxations, the points of both curves, and the searches for lower electronic states (160 atoms): 319 s on one H100.", "HISS relaxation of the perfect supercell, and band edges in the primitive cell, in our DFT code (160 atoms): 24 s on one H200.", "r²SCAN in our DFT code: both charges' relaxations, the points of both curves, and the searches for lower electronic states (160 atoms): 1,755 s on 32 vCPUs (Intel Xeon 6975P-C).", "r²SCAN relaxation of the perfect supercell, and band edges in the primitive cell, in our DFT code (160 atoms): 28 s on 32 vCPUs (AMD EPYC)."]}